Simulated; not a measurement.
{"series": "Ions by the loss of SiMe3 from M(SiMe3)Cl2, in the gas", "what_changes": "the central atom, M", "about": "These values are gathered from the members' own records, and the series may have further members that aren't given here. A pair of members is compared in the methods that have both. The methods disagree on it if two put it in opposite orders, each by more than any stated margin, and it's otherwise too close to tell if one is within that margin. Signs are counted likewise. A percentage is null where the mean size is within the margin. Agreement between methods doesn't show that they're right.", "quantities": [{"quantity": "the threshold at 0 K of dissociative attachment, with the electron on what is lost, in eV", "methods_and_checks": ["A threshold is the least energy that an electron has to bring for the parts at rest, with no barrier or resonance calculated, and a negative one means that the step gives out energy. Single points in PySCF, in a triple-zeta basis with diffuse functions (quadruple zeta for CCSD(T)), on ωB97X-D3(BJ) structures, with a shared spin–orbit shift and, unless the value is vertical, zero-point energy. A member may never have been made. Each ion has the lowest form that any start reached. Other isomers weren't searched for, and may lie lower. Thresholds of attachment aren't checked against measurements."], "members": [{"member": "e⁻ + Sc(SiMe3)Cl2 → ScCl2 + SiMe3⁻", "note": "ωB97M-V is 0.37 eV from CCSD(T) for this value, so the main value is unsure.", "ωB97M-V": 1.35, "PBE0-D3(BJ)": 1.59, "r²SCAN-D4": 1.49, "B2GP-PLYP-D3(BJ)": 1.67, "CCSD(T)": 1.72}, {"member": "e⁻ + La(SiMe3)Cl2 → LaCl2 + SiMe3⁻", "note": "La(SiMe3)Cl2 has 1 further La–C contact at a bonding distance (2.73 Å) and 2 further La–H contacts at a bonding distance (2.71 Å).", "ωB97M-V": 1.54, "PBE0-D3(BJ)": 1.54, "r²SCAN-D4": 1.45, "B2GP-PLYP-D3(BJ)": 1.59, "CCSD(T)": 1.47}, {"member": "e⁻ + B(SiMe3)Cl2 → BCl2 + SiMe3⁻", "ωB97M-V": 3.03, "PBE0-D3(BJ)": 2.98, "r²SCAN-D4": 2.83, "B2GP-PLYP-D3(BJ)": 3.03, "CCSD(T)": 2.95}, {"member": "e⁻ + Al(SiMe3)Cl2 → AlCl2 + SiMe3⁻", "ωB97M-V": 2.25, "PBE0-D3(BJ)": 2.27, "r²SCAN-D4": 2.16, "B2GP-PLYP-D3(BJ)": 2.29, "CCSD(T)": 2.22}, {"member": "e⁻ + Ga(SiMe3)Cl2 → GaCl2 + SiMe3⁻", "ωB97M-V": 2.27, "PBE0-D3(BJ)": 2.34, "r²SCAN-D4": 2.28, "B2GP-PLYP-D3(BJ)": 2.4, "CCSD(T)": 2.28}, {"member": "e⁻ + In(SiMe3)Cl2 → InCl2 + SiMe3⁻", "ωB97M-V": 2.0, "PBE0-D3(BJ)": 2.04, "r²SCAN-D4": 1.95, "B2GP-PLYP-D3(BJ)": 2.12, "CCSD(T)": 1.96}, {"member": "e⁻ + Si(SiMe3)Cl2 → SiCl2 + SiMe3⁻", "ωB97M-V": 0.77, "PBE0-D3(BJ)": 1.23, "r²SCAN-D4": 1.24, "B2GP-PLYP-D3(BJ)": 1.08, "CCSD(T)": 0.85}, {"member": "e⁻ + P(SiMe3)Cl2 → PCl2 + SiMe3⁻", "ωB97M-V": 2.06, "PBE0-D3(BJ)": 2.09, "r²SCAN-D4": 1.98, "B2GP-PLYP-D3(BJ)": 2.13, "CCSD(T)": 2.02}, {"member": "e⁻ + As(SiMe3)Cl2 → AsCl2 + SiMe3⁻", "ωB97M-V": 1.88, "PBE0-D3(BJ)": 1.98, "r²SCAN-D4": 1.88, "B2GP-PLYP-D3(BJ)": 2.0, "CCSD(T)": 1.84}, {"member": "e⁻ + Sb(SiMe3)Cl2 → SbCl2 + SiMe3⁻", "ωB97M-V": 1.68, "PBE0-D3(BJ)": 1.81, "r²SCAN-D4": 1.69, "B2GP-PLYP-D3(BJ)": 1.82, "CCSD(T)": 1.63}], "agreement": {"margin": 0.05, "all methods": {"on_each_member's_sign": {"agree": 10, "disagree": 0}, "on_each_pair's_order": {"agree": 41, "disagree": 2, "too_close_to_tell": 2}}, "PBE0-D3(BJ) against ωB97M-V": {"on_each_member's_sign": {"agree": 10, "disagree": 0}, "on_each_pair's_order": {"agree": 42, "disagree": 0, "too_close_to_tell": 3}, "mean_difference": 0.104, "mean_absolute_difference_as_percent_of_the_mean_size": 6.1, "mean_absolute_difference_in_changes_between_members_as_percent_of_their_mean_size": 22.3}, "r²SCAN-D4 against ωB97M-V": {"on_each_member's_sign": {"agree": 10, "disagree": 0}, "on_each_pair's_order": {"agree": 42, "disagree": 0, "too_close_to_tell": 3}, "mean_difference": 0.012, "mean_absolute_difference_as_percent_of_the_mean_size": 6.1, "mean_absolute_difference_in_changes_between_members_as_percent_of_their_mean_size": 26.8}, "B2GP-PLYP-D3(BJ) against ωB97M-V": {"on_each_member's_sign": {"agree": 10, "disagree": 0}, "on_each_pair's_order": {"agree": 42, "disagree": 1, "too_close_to_tell": 2}, "mean_difference": 0.13, "mean_absolute_difference_as_percent_of_the_mean_size": 6.9, "mean_absolute_difference_in_changes_between_members_as_percent_of_their_mean_size": 17.1}, "CCSD(T) against ωB97M-V": {"on_each_member's_sign": {"agree": 10, "disagree": 0}, "on_each_pair's_order": {"agree": 42, "disagree": 2, "too_close_to_tell": 1}, "mean_difference": 0.011, "mean_absolute_difference_as_percent_of_the_mean_size": 4.3, "mean_absolute_difference_in_changes_between_members_as_percent_of_their_mean_size": 17.2}}}, {"quantity": "the threshold at 0 K of dissociative ionisation, in eV", "methods_and_checks": ["A threshold is the least energy that an electron has to bring for the parts at rest, with no barrier or resonance calculated, and a negative one means that the step gives out energy. Single points in PySCF, in a triple-zeta basis with diffuse functions (quadruple zeta for CCSD(T)), on ωB97X-D3(BJ) structures, with a shared spin–orbit shift and, unless the value is vertical, zero-point energy. A member may never have been made. Each ion has the lowest form that any start reached. Other isomers weren't searched for, and may lie lower. The check that follows covers only the members that are marked as within it. On 16 measured thresholds of dissociative ionisation (of halomethanes, three hydrides and three carbonyls), ωB97M-V is off by a mean of 0.25 eV (2.1%), which passes the limit of 3% that was set beforehand, as do its trends."], "members": [{"member": "e⁻ + Sc(SiMe3)Cl2 → ScCl2⁺ + SiMe3 + 2 e⁻", "ωB97M-V": 9.44, "PBE0-D3(BJ)": 9.32, "r²SCAN-D4": 9.11, "B2GP-PLYP-D3(BJ)": 9.45, "CCSD(T)": 9.55}, {"member": "e⁻ + La(SiMe3)Cl2 → LaCl2⁺ + SiMe3 + 2 e⁻", "note": "La(SiMe3)Cl2 has 1 further La–C contact at a bonding distance (2.73 Å) and 2 further La–H contacts at a bonding distance (2.71 Å).", "ωB97M-V": 8.32, "PBE0-D3(BJ)": 8.19, "r²SCAN-D4": 8.07, "B2GP-PLYP-D3(BJ)": 8.32, "CCSD(T)": 8.32}, {"member": "e⁻ + B(SiMe3)Cl2 → BCl2⁺ + SiMe3 + 2 e⁻", "ωB97M-V": 11.15, "PBE0-D3(BJ)": 11.14, "r²SCAN-D4": 10.99, "B2GP-PLYP-D3(BJ)": 11.1, "CCSD(T)": 11.21}, {"member": "e⁻ + Al(SiMe3)Cl2 → AlCl2⁺ + SiMe3 + 2 e⁻", "ωB97M-V": 10.91, "PBE0-D3(BJ)": 10.93, "r²SCAN-D4": 10.8, "B2GP-PLYP-D3(BJ)": 10.88, "CCSD(T)": 10.95}, {"member": "e⁻ + Ga(SiMe3)Cl2 → GaCl2⁺ + SiMe3 + 2 e⁻", "ωB97M-V": 11.31, "PBE0-D3(BJ)": 11.23, "r²SCAN-D4": 11.24, "B2GP-PLYP-D3(BJ)": 11.28, "CCSD(T)": 11.31}, {"member": "e⁻ + In(SiMe3)Cl2 → InCl2⁺ + SiMe3 + 2 e⁻", "ωB97M-V": 11.01, "PBE0-D3(BJ)": 10.9, "r²SCAN-D4": 10.88, "B2GP-PLYP-D3(BJ)": 11.02, "CCSD(T)": 10.99}, {"member": "e⁻ + Si(SiMe3)Cl2 → SiCl2⁺ + SiMe3 + 2 e⁻", "ωB97M-V": 11.32, "PBE0-D3(BJ)": 11.4, "r²SCAN-D4": 11.25, "B2GP-PLYP-D3(BJ)": 11.35, "CCSD(T)": 11.39}, {"member": "e⁻ + P(SiMe3)Cl2 → PCl2⁺ + SiMe3 + 2 e⁻", "ωB97M-V": 11.48, "PBE0-D3(BJ)": 11.51, "r²SCAN-D4": 11.36, "B2GP-PLYP-D3(BJ)": 11.5, "CCSD(T)": 11.52}, {"member": "e⁻ + As(SiMe3)Cl2 → AsCl2⁺ + SiMe3 + 2 e⁻", "ωB97M-V": 11.41, "PBE0-D3(BJ)": 11.36, "r²SCAN-D4": 11.22, "B2GP-PLYP-D3(BJ)": 11.38, "CCSD(T)": 11.37}, {"member": "e⁻ + Sb(SiMe3)Cl2 → SbCl2⁺ + SiMe3 + 2 e⁻", "ωB97M-V": 10.94, "PBE0-D3(BJ)": 10.86, "r²SCAN-D4": 10.71, "B2GP-PLYP-D3(BJ)": 10.87, "CCSD(T)": 10.82}], "agreement": {"margin": 0.05, "all methods": {"on_each_member's_sign": {"agree": 10, "disagree": 0}, "on_each_pair's_order": {"agree": 39, "disagree": 0, "too_close_to_tell": 6}}, "PBE0-D3(BJ) against ωB97M-V": {"on_each_member's_sign": {"agree": 10, "disagree": 0}, "on_each_pair's_order": {"agree": 40, "disagree": 0, "too_close_to_tell": 5}, "mean_difference": -0.045, "mean_absolute_difference_as_percent_of_the_mean_size": 0.7, "mean_absolute_difference_in_changes_between_members_as_percent_of_their_mean_size": 8.4}, "r²SCAN-D4 against ωB97M-V": {"on_each_member's_sign": {"agree": 10, "disagree": 0}, "on_each_pair's_order": {"agree": 41, "disagree": 0, "too_close_to_tell": 4}, "mean_difference": -0.166, "mean_absolute_difference_as_percent_of_the_mean_size": 1.5, "mean_absolute_difference_in_changes_between_members_as_percent_of_their_mean_size": 9.8}, "B2GP-PLYP-D3(BJ) against ωB97M-V": {"on_each_member's_sign": {"agree": 10, "disagree": 0}, "on_each_pair's_order": {"agree": 42, "disagree": 0, "too_close_to_tell": 3}, "mean_difference": -0.014, "mean_absolute_difference_as_percent_of_the_mean_size": 0.3, "mean_absolute_difference_in_changes_between_members_as_percent_of_their_mean_size": 3.8}, "CCSD(T) against ωB97M-V": {"on_each_member's_sign": {"agree": 10, "disagree": 0}, "on_each_pair's_order": {"agree": 41, "disagree": 0, "too_close_to_tell": 4}, "mean_difference": 0.014, "mean_absolute_difference_as_percent_of_the_mean_size": 0.5, "mean_absolute_difference_in_changes_between_members_as_percent_of_their_mean_size": 7.5}}}, {"quantity": "the threshold at 0 K of dissociative attachment, with the electron on what remains, in eV", "methods_and_checks": ["A threshold is the least energy that an electron has to bring for the parts at rest, with no barrier or resonance calculated, and a negative one means that the step gives out energy. Single points in PySCF, in a triple-zeta basis with diffuse functions (quadruple zeta for CCSD(T)), on ωB97X-D3(BJ) structures, with a shared spin–orbit shift and, unless the value is vertical, zero-point energy. A member may never have been made. Each ion has the lowest form that any start reached. Other isomers weren't searched for, and may lie lower. Thresholds of attachment aren't checked against measurements."], "members": [{"member": "e⁻ + Sc(SiMe3)Cl2 → ScCl2⁻ + SiMe3", "note": "In the reference determinant of CCSD(T), ScCl2⁻ is a mixture of spins (⟨S²⟩ is 0.34, against 0.00 for a pure singlet), which makes CCSD(T) less sure.", "ωB97M-V": 0.7, "PBE0-D3(BJ)": 0.81, "r²SCAN-D4": 0.74, "B2GP-PLYP-D3(BJ)": 0.81, "CCSD(T)": 0.87}, {"member": "e⁻ + La(SiMe3)Cl2 → LaCl2⁻ + SiMe3", "note": "La(SiMe3)Cl2 has 1 further La–C contact at a bonding distance (2.73 Å) and 2 further La–H contacts at a bonding distance (2.71 Å).", "ωB97M-V": 1.18, "PBE0-D3(BJ)": 1.14, "r²SCAN-D4": 0.94, "B2GP-PLYP-D3(BJ)": 1.1, "CCSD(T)": 0.92}, {"member": "e⁻ + B(SiMe3)Cl2 → BCl2⁻ + SiMe3", "ωB97M-V": 2.52, "PBE0-D3(BJ)": 2.53, "r²SCAN-D4": 2.42, "B2GP-PLYP-D3(BJ)": 2.58, "CCSD(T)": 2.43}, {"member": "e⁻ + Al(SiMe3)Cl2 → AlCl2⁻ + SiMe3", "ωB97M-V": 0.75, "PBE0-D3(BJ)": 0.76, "r²SCAN-D4": 0.75, "B2GP-PLYP-D3(BJ)": 0.82, "CCSD(T)": 0.78}, {"member": "e⁻ + Ga(SiMe3)Cl2 → GaCl2⁻ + SiMe3", "ωB97M-V": 0.08, "PBE0-D3(BJ)": 0.08, "r²SCAN-D4": 0.02, "B2GP-PLYP-D3(BJ)": 0.15, "CCSD(T)": 0.1}, {"member": "e⁻ + In(SiMe3)Cl2 → InCl2⁻ + SiMe3", "ωB97M-V": -0.39, "PBE0-D3(BJ)": -0.45, "r²SCAN-D4": -0.56, "B2GP-PLYP-D3(BJ)": -0.46, "CCSD(T)": -0.48}, {"member": "e⁻ + Si(SiMe3)Cl2 → SiCl2⁻ + SiMe3", "ωB97M-V": 0.61, "PBE0-D3(BJ)": 0.64, "r²SCAN-D4": 0.58, "B2GP-PLYP-D3(BJ)": 0.68, "CCSD(T)": 0.6}, {"member": "e⁻ + P(SiMe3)Cl2 → PCl2⁻ + SiMe3", "ωB97M-V": 1.36, "PBE0-D3(BJ)": 1.33, "r²SCAN-D4": 1.25, "B2GP-PLYP-D3(BJ)": 1.37, "CCSD(T)": 1.3}, {"member": "e⁻ + As(SiMe3)Cl2 → AsCl2⁻ + SiMe3", "note": "The methods disagree on the spin of AsCl2⁻: the triplet is lower in r²SCAN-D4, by up to 0.04 eV. The relaxed AsCl2⁻ is taken as the singlet in every method.", "ωB97M-V": 1.04, "PBE0-D3(BJ)": 1.03, "r²SCAN-D4": 0.95, "B2GP-PLYP-D3(BJ)": 1.07, "CCSD(T)": 0.97}, {"member": "e⁻ + Sb(SiMe3)Cl2 → SbCl2⁻ + SiMe3", "note": "The methods disagree on the spin of SbCl2⁻: the triplet is lower in PBE0-D3(BJ) and r²SCAN-D4, by up to 0.10 eV. The relaxed SbCl2⁻ is taken as the singlet in every method.", "ωB97M-V": 0.72, "PBE0-D3(BJ)": 0.74, "r²SCAN-D4": 0.64, "B2GP-PLYP-D3(BJ)": 0.77, "CCSD(T)": 0.65}], "agreement": {"margin": 0.05, "all methods": {"on_each_member's_sign": {"agree": 9, "disagree": 0, "too_close_to_tell": 1}, "on_each_pair's_order": {"agree": 39, "disagree": 0, "too_close_to_tell": 6}}, "PBE0-D3(BJ) against ωB97M-V": {"on_each_member's_sign": {"agree": 10, "disagree": 0}, "on_each_pair's_order": {"agree": 42, "disagree": 0, "too_close_to_tell": 3}, "mean_difference": 0.004, "mean_absolute_difference_as_percent_of_the_mean_size": 3.4, "mean_absolute_difference_in_changes_between_members_as_percent_of_their_mean_size": 6.0}, "r²SCAN-D4 against ωB97M-V": {"on_each_member's_sign": {"agree": 9, "disagree": 0, "too_close_to_tell": 1}, "on_each_pair's_order": {"agree": 41, "disagree": 0, "too_close_to_tell": 4}, "mean_difference": -0.084, "mean_absolute_difference_as_percent_of_the_mean_size": 9.8, "mean_absolute_difference_in_changes_between_members_as_percent_of_their_mean_size": 10.9}, "B2GP-PLYP-D3(BJ) against ωB97M-V": {"on_each_member's_sign": {"agree": 10, "disagree": 0}, "on_each_pair's_order": {"agree": 41, "disagree": 0, "too_close_to_tell": 4}, "mean_difference": 0.032, "mean_absolute_difference_as_percent_of_the_mean_size": 6.6, "mean_absolute_difference_in_changes_between_members_as_percent_of_their_mean_size": 8.0}, "CCSD(T) against ωB97M-V": {"on_each_member's_sign": {"agree": 10, "disagree": 0}, "on_each_pair's_order": {"agree": 39, "disagree": 0, "too_close_to_tell": 6}, "mean_difference": -0.043, "mean_absolute_difference_as_percent_of_the_mean_size": 9.3, "mean_absolute_difference_in_changes_between_members_as_percent_of_their_mean_size": 14.0}}}]}